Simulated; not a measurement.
{"title": "First ligand exchange, on hydroxylated monoclinic ZrO₂(-111), with 4.5 bridging OH per nm²: AlCl₃ monomer binds at O–H and loses Cl as HCl", "sort": "first ligand exchange", "process": "Steps of this sort occur in a precursor's half-cycle of atomic layer deposition. These molecules and this surface are one of many combinations that were calculated for comparison, and need not be a working process.", "equation": "O–H* + AlCl₃ → O–AlCl₂* + HCl", "notation": "A star marks what is bound to the surface. AlCl₃ arrives as a monomer. Such compounds can form dimers or chains, and the energies leave out what it takes to part those.", "surface": "hydroxylated monoclinic ZrO₂(-111), with 4.5 bridging OH per nm²", "molecules": ["AlCl₃, aluminium trichloride", "HCl, hydrogen chloride"], "series": [{"series": "on several surfaces: AlCl₃ monomer binds at X–H and loses Cl as HCl", "what_changes": "the surface", "here": "hydroxylated monoclinic ZrO₂(-111), with 4.5 bridging OH per nm²"}, {"series": "on hydroxylated monoclinic ZrO₂(-111), with 4.5 bridging OH per nm²: MCl₃ binds at O–H and loses Cl as HCl", "what_changes": "the central atom M", "here": "Al (monomer)"}, {"series": "on hydroxylated monoclinic ZrO₂(-111), with 4.5 bridging OH per nm²: AlL₃ binds at O–H and loses L as HL", "what_changes": "the ligand L", "here": "Cl (monomer)"}], "method": {"slab": "The slab was cut from the bulk crystal, with 3 trilayers, of which the lowest is held. Water was split on it, at places that were sought with the learned potential PET-MAD and ranked in r²SCAN+rVV10. Its back has the same ending, which is held too. The cell has r²SCAN+rVV10's own lattice constants. Every OH bridges two Zr, whereas half of those on the like face of HfO₂ are terminal, so the two differ in their sites as well as their cation. For this record DFT relaxed all but the 45 held atoms of the slab's 126 (Zr₃₆H₁₂O₇₈), in a periodic cell of 11.97 by 12.18 Å at 114° (1.33 nm²) that is 27.5 Å high. Any DFT that went into making the slab beforehand, as for its lattice constants, was done in our DFT code, another plane-wave PAW code.", "dft": "Plane-wave PAW DFT in VASP 6.6.1, with a cutoff of 500 eV, the Γ point alone, Gaussian smearing of 0.01 eV and a dipole correction. Each gas is one molecule in a box, at the same cutoff. The PAW datasets are VASP's Al, Cl_h, H_GW, O_GW_new and Zr_sv_GW, whose projectors are applied in real space on slabs. Structures were converged on r²SCAN+rVV10's own forces, to 0.03 eV/Å unless a doubt says otherwise, by our optimiser, in which a learned potential only chooses the next point. Each energy is then a single point from a fresh start, with its total moment held at a whole number. Where a closed shell on a slab had orbitals that polarise easily, or a narrow gap, a start with opposed moments was tried too, and a triplet if that won, if the gap was narrow or, in r²SCAN+rVV10, if one atom had filled and empty levels close together. A molecule with a small gap was tried at other total moments. Other methods began from r²SCAN+rVV10's moments, and on a slab kept an open shell's total. The lowest state is given, and that search can miss a lower one. The values in HSE06-D3(BJ), rev-vdW-DF2 and RPBE are such single points on r²SCAN+rVV10's structures, and not those methods' own minima or saddles. RPBE has no dispersion term, so can put a state that dispersion binds, as it does a large adsorbed molecule, far too high. Short launches in RPBE start each run, seed its spins, and print the charges of r²SCAN+rVV10's orbitals, which they then hold still. Their energies and forces, of which VASP can warn, aren't used.", "search": "Paths were searched with the potential PET-MAD (PET-MAD-S 1.6, learned from r²SCAN without spin), with D3(BJ) added. From 22 choices of reacting atoms it relaxed 224 poses with the bonds half made, tried to climb from 42 of them to saddles, and drove the bonds from 20 other starts, and found 19 paths, repeats included. The choices were of these sorts: at an OH bonded to two Zr, with that group's own hydrogen; at an O atom bonded to three Zr, with the proton of a neighbour, an OH bonded to two Zr; at an OH bonded to two Zr, with that group's own hydrogen, from a start that also touches an O atom bonded to three Zr. A second learned potential made 159 further searches for saddles and relaxed 200 poses of the adsorbed gas. 6 of the lowest paths were then tried in DFT. The record gives one that runs downhill from the gas if there is one, and otherwise the lowest, preferring those without side reactions. A lower path, or another reaction altogether, may exist. Any barrier between the gas and the path's start wasn't searched for in DFT.", "zero_point_terms": "They are harmonic, from the vibrations of 8 atoms at and around the reacting bonds, with all the others held. Each is for r²SCAN+rVV10's own states, and needn't suit a method whose value is between others. DFT's are from central differences of 0.03 Å, which soften the turning of an X–H, so that a free H₂'s or HF's reads up to about 200i cm⁻¹. "}, "known_errors": ["This sort of step missed our check against measurements. Against 4 measured apparent activation energies, of silanes with silica's OH and of water with Al–CH₃, with zero-point terms added, r²SCAN+rVV10 was off by 0.27 eV on average (31% of their mean size), and too low in 2. On the same structures the error was 0.26 eV (30%) in HSE06-D3(BJ), 0.28 eV (33%) in rev-vdW-DF2, 0.48 eV (56%) in RPBE. Of 5 differences over 0.3 eV between those cases, r²SCAN+rVV10 had the right sign in 3, and was off by 0.45 eV (55%) on average. One reference was measured in supercritical CO₂, and one is our slope through two measured rates. No barrier of a metal precursor, or on a nitride, was checked. As a rough test of energies, one molecule's ligand exchanges in r²SCAN+rVV10 released this share of a whole cycle's measured heat, which includes the film's condensation: 72% for Al₂O₃. These checks, and any counts of repeated searches, are from calculations in our DFT code, another code. On our DFT code's structures for 81 cases, VASP's barriers and energies differed from that code's by a mean 0.016 eV in r²SCAN+rVV10 (1.4% of their mean size), by 0.009 eV or less in HSE06-D3(BJ) and RPBE (under 1%), and by 0.031 eV in rev-vdW-DF2 (3%). In the 38 quickest of 64 cases that were repeated whole, r²SCAN+rVV10's values differed by a median 0.013 eV (1%). But three of those searches ended with another path or site, and had values up to fourfold, or 1.5 eV, apart.", "In 97 random steps of this kind, searched with one potential, a second search with twice the tries found a path more than 0.1 eV lower, or one with no barrier, in 16, where barriers averaged 0.9 eV. Three slower ones hadn't ended, and neither search can find a mechanism that wasn't among its routes.", "In our DFT code, a finer k-mesh moved barriers and reaction energies by under 0.01 eV on average (under 1%), and by 0.17 eV at most.", "Energies are electronic ones, extrapolated to no smearing, with no zero-point, thermal or entropy terms and no spin–orbit coupling. They hold for this slab and coverage, and the slab's size wasn't varied for this case."], "reacting_bonds": {"site_and_mechanism": "at an OH bonded to two Zr, with that group's own hydrogen", "bonds_to_form": ["H126–Cl129", "Al127–O118"], "bonds_to_break": ["O118–H126"], "bonds_free_to_break_or_stay": ["Al127–Cl129"]}, "outcome": "No saddle was found. The atoms were dragged into the product's bonding, and fell out of it when they were let go. So as far as it was followed, the step needs only the rise to the products apart. The rest of the way to the gas wasn't calculated.", "values": [{"quantity": "rise with no saddle", "definition": "The energy of the products apart less that of the adsorbed complex. r²SCAN+rVV10 found no saddle on the way. The other methods didn't test for one.", "eV": {"r²SCAN+rVV10": 1.56, "HSE06-D3(BJ)": 1.6, "rev-vdW-DF2": 1.41, "RPBE": 0.93}, "agreement": "The slab's 3 methods with dispersion span 0.19 eV, or 12% of r²SCAN+rVV10's value.", "zero_point_term_to_add_eV": {"r²SCAN+rVV10": -0.14}}, {"quantity": "adsorption energy", "definition": "The energy of the adsorbed complex less that of the reactants apart. It's negative where the gas binds. The value includes a change of the surface's own, in which Zr98–O118 parted. Places near the reacting sites were searched, and DFT also began from the lowest pose of a separate search over the whole face.", "eV": {"r²SCAN+rVV10": -3.72, "HSE06-D3(BJ)": -4.04, "rev-vdW-DF2": -3.32, "RPBE": -2.04}, "agreement": "The slab's 3 methods with dispersion agree on the sign, and span 0.72 eV, or 19% of r²SCAN+rVV10's value. RPBE, without dispersion, has the same sign as r²SCAN+rVV10.", "zero_point_term_to_add_eV": {"r²SCAN+rVV10": 0.04}}, {"quantity": "reaction energy", "definition": "The energy of the products apart less that of the reactants apart. It's negative where the step releases energy. The surface after was relaxed from this path's end, and may not be in its lowest form.", "eV": {"r²SCAN+rVV10": -2.16, "HSE06-D3(BJ)": -2.44, "rev-vdW-DF2": -1.91, "RPBE": -1.11}, "agreement": "The slab's 3 methods with dispersion agree on the sign, and span 0.53 eV, or 25% of r²SCAN+rVV10's value. RPBE, without dispersion, has the same sign as r²SCAN+rVV10.", "zero_point_term_to_add_eV": {"r²SCAN+rVV10": -0.1}}], "notes": ["A separate search over sites and conformers found no product of this equation alone that lies more than 0.05 eV below this path's.", "HSE06-D3(BJ)'s exact exchange is on VASP's coarser grid (PRECFOCK = Fast). "], "states": {"about": "All of these are r²SCAN+rVV10's, unless a key names another method. An atom's number is its place in the cell, and a bonded neighbour is any atom within about 1.3 times the sum of the covalent radii, which at a saddle can be a mere contact. Energies count from the surface before the step, with any arriving gas far away. Stiff vibrations are the harmonic ones above 1300 cm⁻¹, of the atoms around the reacting bonds alone. A slab's gap and edges are those of the whole thin slab at its k-points, surface states and underside included, so they aren't the material's own. Where a molecule has no bound empty level, its LUMO is a state of its box. The dipole is the whole cell's, and is positive where its positive end is on top. Bader's charges are from VASP's smooth valence density, in basins that critic2 found, and in tests lay up to 0.23 e from those of our DFT code (about 6% of Si's, and 10% of H's). ", "in_order": [{"state": "the surface before the step", "is": "a minimum", "lengths_Å": {"O118–H126": 0.97}, "stiff_vibrations_per_cm": [3744], "bonded_neighbours_Å": {"O118": "H126 0.97, Zr98 2.19, Zr105 2.36", "H126": "O118 0.97"}, "bader_charges_e": {"O118": -1.33, "H126": 0.62}, "gap_eV": {"r²SCAN+rVV10": 4.43, "HSE06-D3(BJ)": 5.54}, "band_edges_from_the_vacuum_eV": {"r²SCAN+rVV10": {"highest_filled": -6.53, "lowest_empty": -2.1}, "HSE06-D3(BJ)": {"highest_filled": -7.23, "lowest_empty": -1.68}}, "dipole_e_Å": 0.0}, {"state": "the arriving gas", "is": "a molecule of AlCl₃", "lengths_Å": {"Al127–Cl129": 2.06}, "bonded_neighbours_Å": {"Al127": "Cl130 2.06, Cl129 2.06, Cl128 2.06", "Cl129": "Al127 2.06"}, "bader_charges_e": {"Al127": 2.36, "Cl129": -0.79}, "homo_lumo_gap_eV": {"r²SCAN+rVV10": 6.52, "HSE06-D3(BJ)": 7.16}}, {"state": "the adsorbed complex", "is": "a minimum off the path, the lowest that was found with the gas whole, which may lie at another site", "energy_eV": -3.72, "lengths_Å": {"Al127–Cl129": 2.27, "Al127–O118": 1.8, "Al127–O108": 1.91}, "stiff_vibrations_per_cm": [3817], "bonded_neighbours_Å": {"O108": "Al127 1.91, Zr98 2.24, Zr102 2.27, Zr105 2.37", "O118": "H126 0.96, Al127 1.80, Zr105 2.15", "Al127": "O118 1.80, O108 1.91, Cl128 2.19, Cl130 2.24, Cl129 2.27", "Cl129": "Al127 2.27, Zr98 2.72"}, "bader_charges_e": {"O108": -1.46, "O118": -1.44, "Al127": 2.45, "Cl129": -0.78, "sum over the atoms from the gas": 0.06}, "gap_eV": {"r²SCAN+rVV10": 4.04, "HSE06-D3(BJ)": 5.06}, "dipole_e_Å": -0.84, "other_bonds_since_the_reactants": "Zr98–Cl129, Zr102–Cl130 and O108–Al127 formed, and Zr98–O118 parted"}, {"state": "the path's start", "is": "a minimum", "energy_eV": -3.65, "lengths_Å": {"H126–Cl129": 2.68, "Al127–O118": 1.82, "O118–H126": 0.96, "Al127–Cl129": 2.19}, "other_bonds_since_the_reactants": "Zr102–Cl128, Zr105–Cl130 and O108–Al127 formed, and Zr105–O118 parted"}, {"state": "the path's end", "is": "no minimum, but the point to which the atoms were dragged", "energy_eV": -2.24, "lengths_Å": {"H126–Cl129": 1.28, "Al127–O118": 1.72, "O118–H126": 3.41, "Al127–Cl129": 4.22}, "other_bonds_since_the_reactants": "Zr102–Cl128, Zr105–Cl130 and O108–Al127 formed, and Zr105–O118 parted"}, {"state": "the surface after the step", "is": "a minimum", "lengths_Å": {"Al127–O118": 1.71}, "bonded_neighbours_Å": {"O118": "Al127 1.71, Zr98 2.01", "Al127": "O118 1.71, O108 1.78, Cl128 2.14, Cl130 2.17"}, "bader_charges_e": {"O118": -1.44, "Al127": 2.42}, "gap_eV": {"r²SCAN+rVV10": 4.39, "HSE06-D3(BJ)": 5.49}, "band_edges_from_the_vacuum_eV": {"r²SCAN+rVV10": {"highest_filled": -7.02, "lowest_empty": -2.64}, "HSE06-D3(BJ)": {"highest_filled": -7.74, "lowest_empty": -2.25}}, "dipole_e_Å": -0.37, "other_bonds_since_the_reactants": "Zr102–Cl128, Zr105–Cl130 and O108–Al127 formed, and Zr105–O118 parted"}, {"state": "the leaving gas", "is": "a molecule of HCl", "lengths_Å": {"H126–Cl129": 1.28}, "stiff_vibrations_per_cm": [2973], "bonded_neighbours_Å": {"H126": "Cl129 1.28", "Cl129": "H126 1.28"}, "bader_charges_e": {"H126": 0.3, "Cl129": -0.3}, "homo_lumo_gap_eV": {"r²SCAN+rVV10": 7.79, "HSE06-D3(BJ)": 8.31}}]}, "structures": {"about": "Positions in Å of the reacting groups and the atoms that hold them, with the vacuum along +z. The slab is periodic in its plane, so two bonded atoms may be printed a cell apart. The minima and saddles are r²SCAN+rVV10's.", "the path's start": "Zr98 -3.65 9.43 14.32; Zr102 -1.05 6.97 14.48; Zr105 -0.55 11.06 14.77; O108 -1.61 9.08 15.22; O118 -3.67 9.03 16.47; H126 -4.36 9.12 17.13; Al127 -1.96 8.96 17.10; Cl128 -0.56 7.21 17.14; Cl129 -2.66 8.70 19.16; Cl130 -1.06 11.00 17.40", "the surface after the step": "Zr98 -3.71 9.41 14.42; Zr102 -1.04 6.94 14.42; Zr105 -0.52 11.06 14.73; O108 -1.41 9.03 15.08; O118 -3.65 8.98 16.38; Al127 -1.98 8.97 16.77; Cl128 -1.02 7.20 17.51; Cl130 -1.25 10.87 17.52"}, "run_times": ["search for the step's paths with the learned potential PET-MAD and D3(BJ) (130 atoms): 5,519 s on 16 vCPUs (AMD EPYC).", "first guesses at the step's saddles with the learned potential PET-MAD and D3(BJ) (130 atoms): 462 s on 16 vCPUs (AMD EPYC).", "searches for saddles and their ends with a learned potential, and not DFT, 3 runs (130 atoms): 37 to 454 s each on one shared H100.", "turning groups about their bonds, with no energies: 2 s on 4 vCPUs (AMD EPYC).", "relaxations with a learned potential, and not DFT, 2 runs (128 to 130 atoms): 36 to 49 s each on one shared H100.", "checks of the proposed structures with the learned potential PET-MAD and D3(BJ), 2 runs (130 atoms): 51 to 1,217 s each on 8 vCPUs (AMD EPYC).", "r²SCAN+rVV10 relaxation in VASP, with the learned potential PET-MAD choosing the steps (126 atoms): 904 s on 16 vCPUs (Intel Xeon).", "r²SCAN+rVV10 single point in VASP, after a rough start in RPBE, 11 runs (126 to 130 atoms): 294 to 666 s each on 32 vCPUs (AMD EPYC, Intel Xeon).", "r²SCAN+rVV10 relaxation of a molecule in VASP, with the learned potential PET-MAD choosing the steps, 2 runs (2 to 4 atoms): 78 to 83 s each on 8 vCPUs (AMD EPYC).", "r²SCAN+rVV10 single point of a molecule in VASP, after a rough start in RPBE, 2 runs (2 to 4 atoms): 94 to 102 s each on 8 vCPUs (AMD EPYC).", "r²SCAN+rVV10 search for saddles and their ends in VASP, with the learned potential PET-MAD choosing the steps (130 atoms): 17,144 s on 32 vCPUs (AMD EPYC).", "r²SCAN+rVV10 relaxation in VASP, with the learned potential PET-MAD choosing the steps, 8 runs (128 to 130 atoms): 463 to 1,179 s each on 32 vCPUs (AMD EPYC, Intel Xeon).", "search for the lowest product with the learned potential PET-MAD and D3(BJ) (130 atoms): 984 s on 16 vCPUs (AMD EPYC).", "relaxations with the learned potential PET-MAD and D3(BJ) (128 atoms): 135 s on 16 vCPUs (AMD EPYC).", "rev-vdW-DF2 single point of a molecule in VASP, after a rough start in RPBE, 2 runs (2 to 4 atoms): 28 to 31 s each on 8 vCPUs (AMD EPYC, Intel Xeon).", "RPBE single point of a molecule in VASP, after a rough start in RPBE, 2 runs (2 to 4 atoms): 21 to 29 s each on 8 vCPUs (AMD EPYC, Intel Xeon).", "HSE06-D3(BJ) single point of a molecule in VASP, after a rough start in RPBE, 2 runs (2 to 4 atoms): 33 to 35 s each on 8 vCPUs (AMD EPYC, Intel Xeon).", "rev-vdW-DF2 single point in VASP, after a rough start in RPBE, 3 runs (126 to 130 atoms): 364 to 1,588 s each on 16 vCPUs (AMD EPYC, Intel Xeon).", "RPBE single point in VASP, after a rough start in RPBE, 3 runs (126 to 130 atoms): 338 to 364 s each on 16 vCPUs (AMD EPYC).", "HSE06-D3(BJ) single point in VASP, after a rough start in RPBE, 3 runs (126 to 130 atoms): 1,465 to 1,550 s each on 32 vCPUs (AMD EPYC, Intel Xeon).", "r²SCAN+rVV10 force constants by finite differences in VASP, 3 runs (126 to 130 atoms): 4,076 to 6,988 s each on 32 vCPUs (AMD EPYC, Intel Xeon).", "r²SCAN+rVV10 force constants by finite differences in VASP, 2 runs (2 to 4 atoms): 393 to 658 s each on 8 vCPUs (AMD EPYC, Intel Xeon)."]}